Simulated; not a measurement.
{"formula": "C13H9N3O4Se", "space_group": "P-1", "property": "Bader charges", "method": {"name": "r²SCAN+rVV10, with Bader's analysis of the density", "program": "our DFT code", "known_error": "In our tests on over 100 crystals, our DFT code's and VASP's mean charges of an element differed by 0.01 e in the median, and by about 0.3 e at most, in perchlorates, where our DFT code's match a calculation with all the electrons."}, "notes": ["Sites are numbered by element in the order of the structure's list, and are given only where an element's atoms differ by 0.05 e or more.", "A Bader charge is not an oxidation state: in a salt it's usually smaller, and in an alloy it also counts how the atoms share the space.", "Our own script averages the atoms' charges, and gives any maximum of the density on a bond between two like atoms of a non-metal or metalloid to those atoms.", "The remaining notes are on the crystal's structure and ground state.", "In a crystal of molecules, the gap in r²SCAN+rVV10 was typically 35 to 45% narrower than by G₀W₀ in our tests."], "structure": {"cell": {"a": 6.56, "b": 6.749, "c": 14.837, "alpha": 97.04, "beta": 94.76, "gamma": 109.45}, "sites": [["C", "2i", 0.0068, 0.159, 0.1446], ["C", "2i", 0.0462, 0.3453, 0.739], ["C", "2i", 0.0386, 0.6658, 0.1784], ["C", "2i", 0.0571, 0.1711, 0.2406], ["C", "2i", 0.0877, 0.6805, 0.3423], ["C", "2i", 0.1723, 0.1881, 0.0917], ["C", "2i", 0.2613, 0.7076, 0.18], ["C", "2i", 0.2805, 0.2119, 0.2793], ["C", "2i", 0.3108, 0.721, 0.3422], ["C", "2i", 0.3906, 0.225, 0.1299], ["C", "2i", 0.3991, 0.7375, 0.2602], ["C", "2i", 0.446, 0.2348, 0.2217], ["C", "2i", 0.4589, 0.7424, 0.4269], ["H", "2i", 0.0643, 0.3594, 0.8859], ["H", "2i", 0.0177, 0.6673, 0.4058], ["H", "2i", 0.1595, 0.8714, 0.8847], ["H", "2i", 0.1382, 0.1827, 0.0186], ["H", "2i", 0.2186, 0.3778, 0.7378], ["H", "2i", 0.3901, 0.7449, 0.749], ["H", "2i", 0.4275, 0.2221, 0.7404], ["H", "2i", 0.4801, 0.7516, 0.5558], ["H", "2i", 0.514, 0.2449, 0.0841], ["O", "2i", 0.232, 0.7, 0.0237], ["O", "2i", 0.3506, 0.2444, 0.5744], ["O", "2i", 0.3662, 0.7432, 0.5027], ["O", "2i", 0.451, 0.2546, 0.9041], ["N", "2i", 0.0871, 0.8505, 0.6999], ["N", "2i", 0.3133, 0.2252, 0.3699], ["N", "2i", 0.3541, 0.7188, 0.094], ["Se", "2i", 0.0554, 0.1829, 0.4111]], "relaxed_in": "r²SCAN+rVV10", "starting_structure": "a measured one from the Crystallography Open Database"}, "values": {"mean_charges_e": {"C": 0.22, "H": 0.16, "O": -0.86, "N": -0.67, "Se": 1.12}, "charges_of_unlike_sites_e": {"C1": -0.02, "C2": 0.01, "C3": 0.01, "C4": 0.56, "C5": -0.03, "C6": -0.03, "C7": 0.23, "C8": 0.54, "C9": 0.0, "C10": -0.04, "C11": 0.02, "C12": -0.04, "C13": 1.67, "H1": 0.13, "H2": 0.1, "H3": 0.1, "H4": 0.08, "H5": 0.08, "H6": 0.11, "H7": 0.14, "H8": 0.64, "H9": 0.1, "O1": -0.49, "O2": -1.24, "O3": -1.23, "O4": -0.49, "N1": -1.16, "N2": -1.21, "N3": 0.36}, "mean_basin_volumes_Å3": {"C": 9.6, "H": 5.4, "O": 17.2, "N": 12.7, "Se": 23.1}}, "ground_state": {"method": "r²SCAN+rVV10", "program": "our DFT code", "energy_above_hull_meV_per_atom": 359, "magnetic_order": "none"}, "notes_on_the_results": {"notes": ["The remaining notes are on the crystal's structure and ground state.", "Its volume ends 7% smaller than in the measured structure from which it began. The calculation leaves out thermal and zero-point expansion."]}, "run_times": {"this_property": ["Our DFT code, r²SCAN+rVV10 single point with Bader charges (60 atoms, 72 k-points): 71 s on 16 vCPUs (Intel Xeon)."]}}